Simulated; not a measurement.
{"formula": "Pd4Pt5In4", "space_group": "I4/m", "property": "relaxed structure and formation energy", "method": {"name": "r²SCAN", "program": "our DFT code", "known_error": "On alloys and other crystals with few anions or none in our tests, it missed measured formation enthalpies by 0.05 eV per atom and volumes by 1.5% on average. Its competing phases and elements may have used any of our builds. Put on one zero, their energies agreed within 0.13 meV per atom in nine of ten, but about one magnetic run in fifty ended in another state."}, "notes": ["A learned potential took the relaxation's first steps, and DFT finished it. No distortion of lower symmetry was looked for, except any that an order of spins or orbitals brings, so the crystal may be unstable against one.", "The values with spin–orbit coupling rest on a further run, with no atom moved. All the others leave it out. In our tests on six compounds, our DFT code and VASP differed by 0.01 eV per atom on average in the coupling's effect on the formation energy.", "The hull is built from a list of measured and predicted phases of these elements, in the same method. Most of those were relaxed by a learned potential and then loosely by DFT, which in a few left the potential's cell as it was.", "In our tests the cohesive energies of 22 transition metals missed by 0.4 eV per atom on average, and a compound carries its elements' errors in proportion.", "The states at the Fermi level are averaged over about 0.1 eV.", "A label such as Pt1 counts that element's sites, in the structure's order.", "The formation energy is relative to fcc Pd (ferromagnetic in r²SCAN, unlike the real metal; the moments lower that metal by about 10 meV per Pd atom), fcc Pt and tetragonal In.", "Our list of phases has no other structure of this formula, so none was compared."], "structure": {"cell": {"a": 10.233, "c": 4.104}, "sites": [["Pd", "8h", 0.0859, 0.39, 0], ["Pt", "2a", 0, 0, 0], ["Pt", "8h", 0.3107, 0.5614, 0], ["In", "8h", 0.1312, 0.7641, 0]], "relaxed_in": "r²SCAN", "before_relaxation": {"source": "a calculated one from the Alexandria database", "space_group": "I4/m", "cell": {"a": 10.329, "c": 4.135}, "sites": [["Pd", "8h", 0.0855, 0.3898, 0], ["Pt", "2a", 0, 0, 0], ["Pt", "8h", 0.3108, 0.5603, 0], ["In", "8h", 0.1321, 0.7646, 0]]}}, "values": {"formation_energy_eV_per_atom": -0.471, "energy_above_hull_meV_per_atom": 48, "cohesive_energy_eV_per_atom": 4.66, "band_gap_eV": 0.0, "states_at_fermi_level_per_eV_per_atom": 0.38, "unenhanced_sommerfeld_coefficient_mJ_per_K2_per_mol_of_atoms": 0.89, "density_g_per_cm3": 14.38, "volume_Å3_per_atom": 16.53, "magnetic_order": "none", "formation_energy_with_spin_orbit_eV_per_atom": -0.447, "band_gap_with_spin_orbit_eV": 0.0, "states_at_fermi_level_with_spin_orbit_per_eV_per_atom": 0.39, "dimensions_of_bonding": 3, "is_polar": false, "nearest_neighbours_Å": {"Pd–In": 2.72, "Pt–In": 2.76}, "neighbours": {"Pd": "4 In (1 at 2.72, 2 at 2.75 and 1 at 3.06 Å), 5 Pd (1 at 2.86 and 4 at 2.88 Å) and 3 Pt (1 at 2.89 and 2 at 2.91 Å) [cuboctahedron]", "Pt1": "4 In at 2.76 Å and 8 Pt at 2.89 Å [cuboctahedron]", "Pt2": "5 In (1 at 2.77, 2 at 2.78 and 2 at 2.89 Å), 4 Pt (2 at 2.88 and 2 at 2.89 Å) and 3 Pd (1 at 2.89 and 2 at 2.91 Å) [cuboctahedron]", "In": "4 Pd (1 at 2.72, 2 at 2.75 and 1 at 3.06 Å), 6 Pt at 2.76 to 2.89 Å and 2 In at 3.20 Å [cuboctahedron]"}, "lowest_mixture_of_other_formulas": [{"formula": "Pd3In", "space_group": "I4/mmm", "share_of_atoms": 0.41, "formation_energy_eV_per_atom": -0.503, "structure_is_from": "the Materials Project"}, {"formula": "Pt3In2", "space_group": "P6_3/mmc", "share_of_atoms": 0.385, "formation_energy_eV_per_atom": -0.583, "structure_is_from": "the Materials Project"}, {"formula": "Pt3In", "space_group": "Pm-3m", "share_of_atoms": 0.205, "formation_energy_eV_per_atom": -0.433, "structure_is_from": "the Materials Project"}], "energy_above_that_mixture_meV_per_atom": 48}, "notes_on_the_results": {"notes": ["No lower state came from starting with parallel spins."]}, "run_times": {"relaxation_and_ground_state": ["The learned potential PET-MAD, first guess at the structure, which DFT may not use (13 atoms): 8 s on 4 vCPUs (AMD EPYC).", "Our DFT code, r²SCAN single point, 4 runs (13 atoms): from 12 s (160 k-points, light settings) to 22 s (160 k-points, spin-polarised, light settings) on 4 vCPUs (Intel Xeon), summing to 66 s.", "Our DFT code, r²SCAN single point (13 atoms, 648 k-points): 15 s on 16 vCPUs (Intel Xeon).", "Our DFT code, r²SCAN relaxation (13 atoms, 180 k-points, 5 steps): 13 s on 16 vCPUs (Intel Xeon).", "Our DFT code, r²SCAN single point with band energies (13 atoms, 192 k-points, bands at 166 k-points): 14 s on 16 vCPUs (Intel Xeon).", "Our DFT code, r²SCAN single point with density of states (13 atoms, 81 k-points, 648-point k-mesh for the density of states): 10 s on 16 vCPUs (Intel Xeon).", "Our DFT code, r²SCAN+SOC single point with density of states (13 atoms, 81 k-points, 648-point k-mesh for the density of states): 40 s on 16 vCPUs (Intel Xeon).", "Together these used 29 vCPU-minutes."]}}